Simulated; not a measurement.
{"formula": "CaMo(PO4)2", "space_group": "C2/m", "property": "magnetic ordering temperature, exchange couplings and magnons", "method": {"name": "r²SCAN+U (U = 2.7 eV on Mo) fit to collinear orders' energies, with a classical Monte Carlo", "program": "The DFT code and UppASD 6.0.2", "known_error": "On oxides and fluorides with a U it was mostly too low, and came within a quarter of the measured ordering temperature for 7 of 9 in our first test but only 1 of 11 in a second, where it gave 0.1 to 2 times the measured one, and it was far too high for a ferromagnetic iodide."}, "notes": ["These values belong to the calculated collinear order, which may well not be the real one, and another order would have others.", "The couplings are from the energies of collinear orders, with the relaxed crystal held. 10 runs were made, in cells of up to 24 atoms. The k-meshes have 30 to 45 points.", "They are fitted to E = −Σ J e·e over pairs of unit vectors, so a positive J favours parallel spins. There are 5 couplings, out to 8.9 Å, which take in those of longer bonds. The fit has no separate term for 2 bonds within that reach, the shortest at 7.97 Å, so their couplings are either missing or taken in by others. They have as many terms as there are energies, so nothing tests the fit.", "The model leaves out anisotropy, which can hold a collinear order against a small gain.", "The Curie–Weiss temperature is much rougher than an ordering temperature, and can have the wrong sign where couplings compete.", "A coupling's neighbours are the number of such pairs that an atom of its first site has, on average.", "With the same couplings, quantum spins S would have mean-field and Curie–Weiss temperatures (S + 1)/S times as large as these classical ones.", "With a U the couplings and magnons may still be too strong. Classical spins order too low, which can hide that in the temperature.", "The remaining notes are on the crystal's structure and ground state.", "The gap in r²SCAN+U may be too narrow, but a U on Mo or W can also open a gap in a crystal that is really a metal.", "r²SCAN+U can choose the wrong magnetic order, or give one to a crystal that really has none."], "caution": "Some of these results are doubtful; see the notes after them.", "values": {"neel_temperature_K": null, "mean_field_temperature_K": null, "curie_weiss_temperature_K": -32, "model_keeps_the_order": false, "magnon_bandwidth_meV": null, "mean_spins_with_what_they_induce_μB": {"Mo": 2.0}, "chief_couplings": [{"pair": "Mo–Mo", "distance_Å": 4.79, "neighbours": 4, "spins": "half opposed", "J_meV": -0.66}, {"pair": "Mo–Mo", "distance_Å": 5.32, "neighbours": 2, "spins": "opposed", "J_meV": -2.72}, {"pair": "Mo–Mo", "distance_Å": 7.11, "neighbours": 2, "spins": "opposed", "J_meV": -0.04}, {"pair": "Mo–Mo", "distance_Å": 8.46, "neighbours": 4, "spins": "half opposed", "J_meV": 0.0}, {"pair": "Mo–Mo", "distance_Å": 8.88, "neighbours": 4, "spins": "parallel", "J_meV": 0.0}]}, "structure": {"cell": {"a": 7.965, "b": 5.324, "c": 7.108, "beta": 91.97}, "sites": [["Ca", "2a", 0, 0, 0], ["Mo", "2c", 0, 0, 0.5], ["P", "4i", 0.3632, 0, 0.7308], ["O", "4i", 0.2425, 0, 0.5548], ["O", "4i", 0.281, 0, 0.9169], ["O", "8j", 0.0267, 0.2601, 0.2862]], "relaxed_in": "r²SCAN+U (U = 2.7 eV on Mo)", "starting_structure": "a calculated one from the Open Quantum Materials Database"}, "ground_state": {"method": "r²SCAN+U", "program": "dft", "energy_above_hull_meV_per_atom": 5, "magnetic_order": "antiferromagnetic"}, "notes_on_the_results": {"notes": ["All of one atom's couplings add up to: Mo +5.52 meV. In such a sum each counts as positive where it favours this order. In the model, parallel spins lie 6.8 meV per spin above this order, with the structure held.", "Cooled in UppASD, the model ends in a spiral or canted state, 0.08 meV per spin below this order. That gain is 2.8% of the cooled state's energy. In that state the Mo–Mo pairs at 4.79 Å that are parallel in this order have a mean cosine of −0.10, and the Mo–Mo pairs at 4.79 Å that are opposed in this order have a mean cosine of −0.12.", "In a classical Monte Carlo (UppASD) the cooled state orders at 4.7 K, against 22 K in mean field. Since that state isn't the collinear order that was calculated, neither of its temperatures is given as a value. In one direction its order has next to no stiffness, since its layers or chains are hardly coupled or since couplings cancel, and a lone layer or chain of such spins never quite orders. So the Monte Carlo's figure is only an estimate: the temperature at which the order spreads across the finite sample that was simulated, or across one of its layers. Whether and where the real crystal orders would depend on its anisotropy and on quantum fluctuations, which are left out."]}, "run_times": {"this_property": ["r²SCAN+U single point, 8 runs (24 atoms, spin-polarised): from 8 s (36 k-points) to 19 s (45 k-points) on 16 vCPUs (AMD EPYC), summing to 94 s.", "r²SCAN+U single point, 2 runs (24 atoms, 30 k-points, spin-polarised): 18 to 19 s each on 4 vCPUs (AMD EPYC).", "UppASD, classical Heisenberg Monte Carlo temperature scan with the model's ground state (2 spins and 16 couplings per cell, supercells of some thousands of spins): 35 s on 16 vCPUs (AMD EPYC).", "Together these used 37 vCPU-minutes."]}}